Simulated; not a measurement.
{"formula": "MnPd6As", "space_group": "P4/mmm", "property": "magnetic ground state among collinear orders", "method": {"name": "r²SCAN", "program": "dft", "known_error": "On metals of V to Ni other than oxides and halides in our tests, it told rightly whether a magnet has a net moment or is an antiferromagnet in 82 of 96, made strong magnets' net moments 14% too large on average, and gave moments to 13 of 22 that have no magnetic order. Its competing phases and elements may have used any of our builds. Put on one zero, their energies agreed within 0.13 meV per atom in nine of ten, but about one magnetic run in fifty ended in another state."}, "notes": ["The moments are spins alone, and a site's is that within a sphere whose radius is about 0.4 of its atom's shortest bond.", "A label such as Pd1 counts that element's sites, in the structure's order.", "Moments that are too large can reverse the polarisation's sign, as they do in iron.", "In our tests r²SCAN made most magnetic metals' net moments too large, a few by over half. A weak moment can be several times too large, and even a large one may not be real."], "caution": "Some of these results are doubtful; see the notes after them.", "values": {"magnetic_order": "ferromagnetic", "kind_of_order_is_decided_in_this_method": true, "net_moment_μB_per_formula_unit": 5.09, "magnetisation_T": 0.5, "site_moments_μB": {"Mn": 4.23, "Pd1": 0.2, "Pd2": 0.1, "Pd3": 0.13}, "spin_polarisation_at_fermi_level_percent": -18, "list_of_orders": [{"order": "parallel spins", "energy_meV_per_magnetic_atom": 0}, {"order": "spins opposed in none of the Mn–Mn pairs at 3.90 Å and all at 7.87 Å", "energy_meV_per_magnetic_atom": 1.0}, {"order": "spins opposed in 1/4 of the Mn–Mn pairs at 3.90 Å and all at 7.87 Å", "energy_meV_per_magnetic_atom": 15.9}, {"order": "spins opposed in half of the Mn–Mn pairs at 3.90 Å and all at 7.87 Å", "energy_meV_per_magnetic_atom": 16.9}, {"order": "spins opposed in all of the Mn–Mn pairs at 3.90 Å and all at 7.87 Å", "energy_meV_per_magnetic_atom": 30}]}, "structure": {"cell": {"a": 3.9, "c": 7.873}, "sites": [["Mn", "1a", 0, 0, 0], ["Pd", "1c", 0.5, 0.5, 0], ["Pd", "1d", 0.5, 0.5, 0.5], ["Pd", "4i", 0, 0.5, 0.2507], ["As", "1b", 0, 0, 0.5]], "relaxed_in": "r²SCAN", "starting_structure": "a calculated one from the Alexandria database"}, "ground_state": {"method": "r²SCAN", "program": "dft", "energy_above_hull_meV_per_atom": 105}, "notes_on_the_results": {"notes": ["By their coarse meshes of k-points, the list's energies can be several meV off.", "The polarisation is averaged over about 0.1 eV, and is negative since it favours the minority spin.", "This is the lowest state found from seven collinear starts. The list's distances and energies, per Mn, are from rougher runs with fewer k-points, on the structure relaxed from parallel spins. With the full k-points, and relaxed only where that promised a gain, the best other state lies 6.3 meV per Mn higher. The list leaves out further states, from +33 up."]}}